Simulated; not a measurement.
{"formula": "RbMgScCl6", "space_group": "P-31c", "property": "band gap", "method": {"name": "HSE06, without phonons or spin–orbit coupling, but for the values that name the coupling", "program": "dft"}, "values": {"band_gap_eV": 5.78, "gap_type": "indirect, but nearly direct", "valence_top_at": "M", "conduction_bottom_at": "Γ", "least_direct_gap_eV": 5.8, "least_direct_gap_at": "Γ", "band_gap_with_spin_orbit_eV": 5.77}, "structure": {"cell": {"a": 6.474, "c": 14.372}, "sites": [["Rb", "2b", 0, 0, 0], ["Mg", "2c", "1/3", "2/3", 0.25], ["Sc", "2d", "2/3", "1/3", 0.25], ["Cl", "12i", 0.0008, 0.3717, 0.6507]], "relaxed_in": "r²SCAN+rVV10", "starting_structure": "a calculated one from the Alexandria database"}, "ground_state": {"method": "r²SCAN+rVV10", "program": "dft", "energy_above_hull_meV_per_atom": 15, "band_gap_eV": 4.61, "magnetic_order": "none"}, "notes_on_the_results": {"notes": ["The gap with spin–orbit coupling is HSE06's, less the 0.01 eV that the coupling takes from the gap in r²SCAN on this structure.", "In r²SCAN the coupling makes the gap direct."], "on_the_method": {"known_error": "In our tests on ten ionic halides to which it gave 4 to 6 eV, HSE06 was 1.1 to 2.6 eV narrower than the measured band gap."}}, "run_times": {"this_property": ["HSE06 single point with band energies (18 atoms, 12 k-points, bands at 3 k-points): 20 s on 16 vCPUs (Intel Xeon).", "r²SCAN single point, 2 runs (18 atoms): 13 s (32 k-points) and 14 s (108 k-points) on 4 vCPUs (AMD EPYC).", "r²SCAN single point with band energies, 2 runs (18 atoms, 32 k-points): 6 s (bands at 22 k-points) and 9 s (bands at 38 k-points) on 16 vCPUs (AMD EPYC).", "r²SCAN single point with band energies (18 atoms, 32 k-points, bands at 12 k-points): 13 s on 4 vCPUs (AMD EPYC).", "r²SCAN+SOC single point with band energies (18 atoms, 32 k-points, with a search for the band edges over many further k-points): 13 s on 16 vCPUs (Intel Xeon).", "Together these used 15 vCPU-minutes.", "Of these, the runs added for a study of the band edges with spin–orbit coupling (methods run: r²SCAN, r²SCAN+SOC) used 10 vCPU-minutes.", "A calculation may also rest on runs that weren't added for it."]}}